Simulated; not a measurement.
{"formula": "NaInGe2O6", "space_group": "C2/c", "property": "surface energy and band edges", "of": {"face": "(1 0 0)", "terminations": ["2 O, with Ge at 0.66 Å beneath it as cut", "O, with NaIn at 1.10 Å beneath it as cut"]}, "method": {"name": "r²SCAN on a slab", "program": "dft"}, "notes": ["The cut breaks 11.7 Na–O (2.43 to 2.85 Å), 3.9 Ge–O (1.75 Å) and 3.9 In–O (2.09 Å) bonds per nm², for the two new faces together.", "The slab's two sides differ, so its energy and stress are their means, and any pair of numbers is in the order of the terminations.", "The slab is bare and stoichiometric. A learned potential (PET-OMat) chose its cut.", "The remaining notes are on the crystal's structure and ground state.", "The gap in r²SCAN is typically 20 to 30% too narrow, by our tests."], "caution": "Some of these results are doubtful; see the notes after them.", "structure": {"cell": {"a": 10.258, "b": 9.156, "c": 5.605, "beta": 107.2}, "sites": [["Na", "4e", 0, 0.1956, 0.25], ["In", "4e", 0, 0.6006, 0.25], ["Ge", "8f", 0.2089, 0.091, 0.7539], ["O", "8f", 0.1124, 0.4169, 0.1435], ["O", "8f", 0.1403, 0.0206, 0.9856], ["O", "8f", 0.1426, 0.2613, 0.6645]], "relaxed_in": "r²SCAN", "starting_structure": "a measured one from the Crystallography Open Database", "slab": {"atoms": 100, "thickness_A": 24.5, "surface_cell": {"a": 5.61, "b": 9.16, "gamma": 90.0}}}, "values": {"mean_surface_energy_J_per_m2": null, "ionisation_energy_eV": null, "electron_affinity_eV": null}, "ground_state": {"method": "r²SCAN", "program": "dft", "energy_above_hull_meV_per_atom": 0, "magnetic_order": "none"}, "notes_on_the_results": {"notes": ["As cut, the slab has an electric field inside, from a polar cut or from charge that passes between its sides, and it wasn't relaxed. Another termination of this face needn't have one. Such a field tilts a slab's levels, and makes its energy depend on its thickness. So its figures are unreliable, and none is given as a value."], "on_the_method": {"known_error": "None applies, since it gives no value."}}, "run_times": {"this_property": ["The learned potential PET-OMat, first guess at the structure, which DFT may not use (20 atoms): 17 s on 4 vCPUs (AMD EPYC).", "The learned potential PET-OMat, screening and relaxations of candidate slabs, 4 runs: from 3.2 min (at most 128 atoms, 1 face) to 9.8 min (at most 128 atoms, 14 faces) on 16 vCPUs, summing to 20 min.", "r²SCAN relaxation in a fixed cell, 5 runs (cell with vacuum): from 20 s (40 atoms, 9 k-points, 5 steps) to 61 s (100 atoms, 9 k-points, 6 steps) on 16 vCPUs (AMD EPYC), summing to 3.2 min.", "r²SCAN single point, 9 runs: from 16 s (60 atoms, 4 k-points, cell with vacuum) to 4.3 min (100 atoms, 60 k-points, cell with vacuum) on 16 vCPUs (AMD EPYC), summing to 8.5 min.", "r²SCAN single point, 4 runs: from 17 s (20 atoms, 48 k-points) to 29 s (40 atoms, 6 k-points, cell with vacuum) on 4 vCPUs (AMD EPYC), summing to 83 s.", "r²SCAN single point with band energies, 2 runs (cell with vacuum): 39 s (60 atoms, 12 k-points, bands at 29 k-points) and 92 s (100 atoms, 9 k-points, bands at 20 k-points) on 16 vCPUs (AMD EPYC).", "r²SCAN single point with band energies, 2 runs (20 atoms, bands at 1 k-point): 11 s (24 k-points) and 11 s (36 k-points) on 4 vCPUs (AMD EPYC).", "HSE06 single point, 3 runs: from 14 s (20 atoms, 24 k-points) to 73 s (60 atoms, 4 k-points, cell with vacuum) on 16 vCPUs (AMD EPYC), summing to 2.3 min.", "Together these used 9.8 vCPU-hours.", "These runs were for 4 cuts of its faces together."]}}